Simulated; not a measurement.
{"material": "amorphous Ca₀.₆Ti₀.₄O₁.₄ on GaN", "family": "amorphous insulators on GaN and silicon carbide", "design": {"channel": "GaN", "host": "Ca", "guest": "Ti", "share": 0.4, "nitrogen": 0}, "what": "one cell of amorphous Ca₀.₆Ti₀.₄O₁.₄", "formula": "Ca27Ti18O63", "method": "Quenched from the melt with the learned potential PET-MAD, which also gave the vibrations, and relaxed with its cell in r²SCAN (our DFT code). The gap with vibrations is from one snapshot, so its difference from the gap at rest is noisy. A gap is at Γ. It passes over one filled level for every 20 anions, and up to as many empty ones that are spread over fewer than ten atoms. The optical permittivity is from r²SCAN in VASP.", "check_against_measurements": {"summary": "Barriers for holes were compared with 18 photoemission values from three groups, mostly of simple oxides on GaN. A change of insulator within one group's values was 0.63 eV off, against 1.03 eV for predicting no change, but among the metal oxides alone it was hardly better than predicting no change. Barriers for electrons failed the same check (1.6 eV off, no better than no change), and oxynitrides, the interface's own dipole and the other properties are unchecked.", "properties": {"barrier for holes": {"bar": "missed, with an error in a change of 0.63 eV, where 0.5 was allowed and predicting no change gives 1.03", "least_change_taken_as_resolved": "0.65 eV"}}, "failed": {"barrier for electrons": "an error in a change of 1.63 eV, against a bar of 0.50 and 1.60 for predicting no change"}}, "known_limit": "Against 12 measured cases on GaN and SiC, ten of this method's conduction edges were within about 0.8 eV, as often high as low. MgO's was about 3 eV too low, and that of an oxide of Al and Ti 1.5 eV too high. So a change in the barrier for electrons between insulators was no better than predicting none.", "caveats": ["By our own rule, a cell is partly crystallised if its cations' strongest Bragg peak is over half a perfect crystal's. Glassy ones have 0.15 to 0.4 of it, and some lie between.", "The hybrid's gaps of these glasses can miss those of real films by about 2 eV either way. Silica's is 9.9 eV against a measured 8.9 (Afanas'ev and Stesmans, 2000), and MgO's barriers on GaN are 2.3 eV for holes and 0.1 for electrons, against a measured 1.2 and 2.8 (Supardan and colleagues, 2019)."], "quench_ps": 14.4, "partly_crystallised": false, "density_g_cm3": 3.176, "optical_permittivity_zz": 3.552, "gap_ev": {"r2scan": 4.008, "hse06": 5.221, "dielectric_dependent_pbe0": 6.303, "dielectric_dependent_pbe0_with_vibrations": 6.167}, "cations": {"Ca": {"anions_around": 5.815, "median_bond_angstrom": 2.366}, "Ti": {"anions_around": 4.444, "median_bond_angstrom": 1.841}}, "largest_force_left_ev_angstrom": 0.043, "structure_from_learned_potential": {"lattice_angstrom": [[11.591, 0.0, 0.0], [0.0, 11.591, 0.0], [0.0, 0.0, 11.591]], "sites_fractional": [["Ca", 0.7198, 0.0069, 0.7268], ["O", 0.338, 0.2661, 0.9971], ["O", 0.0921, 0.6071, 0.249], ["Ca", 0.5163, 0.5266, 0.8394], ["Ti", 0.1865, 0.0692, 0.276], ["O", 0.3975, 0.4902, 0.4252], ["O", 0.7472, 0.2543, 0.2004], ["Ti", 0.6065, 0.2216, 0.2491], ["O", 0.1274, 0.4123, 0.433], ["O", 0.5808, 0.9374, 0.5539], ["O", 0.3555, 0.6658, 0.2068], ["O", 0.8359, 0.5415, 0.1571], ["O", 0.0655, 0.6695, 0.5244], ["O", 0.6366, 0.806, 0.3406], ["Ti", 0.6945, 0.8705, 0.4747], ["Ca", 0.6565, 0.5781, 0.0688], ["Ti", 0.5336, 0.4343, 0.3594], ["O", 0.5433, 0.4171, 0.0004], ["Ca", 0.7696, 0.5963, 0.3402], ["Ca", 0.2418, 0.2776, 0.5097], ["O", 0.9357, 0.5763, 0.7822], ["Ca", 0.3799, 0.0762, 0.0791], ["Ca", 0.6229, 0.2407, 0.9102], ["Ti", 0.2223, 0.8616, 0.9053], ["O", 0.3142, 0.9455, 0.5558], ["O", 0.7166, 0.5847, 0.873], ["O", 0.9132, 0.7474, 0.3439], ["Ca", 0.2563, 0.5062, 0.2952], ["O", 0.9257, 0.1698, 0.0491], ["O", 0.6036, 0.8568, 0.8111], ["O", 0.1506, 0.0046, 0.8394], ["O", 0.9247, 0.2297, 0.4334], ["Ca", 0.9292, 0.8599, 0.1734], ["Ca", 0.249, 0.8219, 0.185], ["O", 0.0537, 0.998, 0.2245], ["Ti", 0.4364, 0.3436, 0.0862], ["O", 0.1631, 0.8185, 0.3766], ["O", 0.0891, 0.7929, 0.8315], ["O", 0.9472, 0.95, 0.9519], ["Ti", 0.9843, 0.5843, 0.1234], ["Ca", 0.8651, 0.3537, 0.0762], ["O", 0.1016, 0.2608, 0.8925], ["Ca", 0.8437, 0.7408, 0.8949], ["Ca", 0.6282, 0.9277, 0.1858], ["Ca", 0.7732, 0.3143, 0.5506], ["Ti", 0.988, 0.3646, 0.3752], ["O", 0.3429, 0.8755, 0.8144], ["Ca", 0.4802, 0.68, 0.3512], ["O", 0.5182, 0.6368, 0.6747], ["O", 0.4068, 0.1857, 0.5514], ["Ti", 0.6515, 0.6025, 0.6054], ["Ca", 0.1248, 0.5909, 0.8604], ["Ca", 0.2874, 0.0598, 0.7137], ["O", 0.3255, 0.9904, 0.2705], ["Ca", 0.0277, 0.4924, 0.6101], ["O", 0.7842, 0.361, 0.9019], ["O", 0.2374, 0.7162, 0.0034], ["O", 0.4977, 0.9235, 0.0453], ["O", 0.1624, 0.13, 0.4161], ["O", 0.3125, 0.7228, 0.5591], ["O", 0.3222, 0.5239, 0.9056], ["O", 0.6938, 0.7841, 0.0374], ["O", 0.5358, 0.2021, 0.0985], ["O", 0.9682, 0.7174, 0.0524], ["O", 0.8013, 0.9971, 0.1501], ["O", 0.0033, 0.3415, 0.2223], ["O", 0.1475, 0.2041, 0.6609], ["O", 0.081, 0.9046, 0.6195], ["O", 0.8264, 0.9497, 0.4965], ["O", 0.7244, 0.4749, 0.6646], ["Ca", 0.8998, 0.1426, 0.2504], ["O", 0.3157, 0.4584, 0.1212], ["Ti", 0.0557, 0.6997, 0.3747], ["Ti", 0.0254, 0.2308, 0.7583], ["Ti", 0.4964, 0.2414, 0.6686], ["O", 0.7208, 0.0776, 0.9089], ["O", 0.0385, 0.4871, 0.0178], ["Ti", 0.8371, 0.0506, 0.0049], ["Ti", 0.0122, 0.9312, 0.785], ["O", 0.9511, 0.0887, 0.7344], ["O", 0.433, 0.1714, 0.7908], ["O", 0.4501, 0.3904, 0.7035], ["O", 0.489, 0.6682, 0.9853], ["O", 0.7329, 0.7336, 0.5582], ["O", 0.4651, 0.3301, 0.2545], ["O", 0.9296, 0.3408, 0.6968], ["Ca", 0.2845, 0.3412, 0.8181], ["Ca", 0.0091, 0.0771, 0.5337], ["O", 0.8882, 0.4705, 0.436], ["O", 0.2068, 0.1728, 0.1633], ["Ti", 0.8119, 0.4779, 0.8031], ["O", 0.6292, 0.3172, 0.401], ["Ca", 0.4424, 0.0386, 0.433], ["O", 0.5911, 0.0794, 0.3076], ["Ca", 0.3459, 0.5397, 0.6124], ["Ca", 0.461, 0.8271, 0.6717], ["Ti", 0.5628, 0.817, 0.955], ["Ca", 0.099, 0.0845, 0.0107], ["O", 0.8705, 0.8669, 0.7477], ["O", 0.6502, 0.2071, 0.6774], ["O", 0.1902, 0.4747, 0.7044], ["O", 0.2343, 0.9461, 0.0384], ["Ca", 0.9195, 0.7883, 0.5827], ["Ti", 0.3468, 0.6082, 0.0391], ["O", 0.6139, 0.5544, 0.4669], ["Ti", 0.2099, 0.8347, 0.5351], ["Ca", 0.1572, 0.339, 0.073], ["O", 0.5894, 0.5396, 0.2539]]}, "structure_after_r2scan": {"lattice_angstrom": [[11.379, -0.219, 0.225], [-0.219, 11.819, 0.162], [0.225, 0.162, 11.486]], "sites_fractional": [["Ca", 0.7105, 0.0078, 0.741], ["O", 0.3396, 0.2817, 0.984], ["O", 0.084, 0.5881, 0.2594], ["Ca", 0.5068, 0.5204, 0.847], ["Ti", 0.1961, 0.0774, 0.2715], ["O", 0.385, 0.4571, 0.4353], ["O", 0.7406, 0.2667, 0.1787], ["Ti", 0.6011, 0.2308, 0.2428], ["O", 0.1337, 0.3962, 0.4338], ["O", 0.605, 0.9474, 0.568], ["O", 0.3507, 0.6624, 0.207], ["O", 0.8358, 0.5375, 0.1584], ["O", 0.0884, 0.663, 0.5265], ["O", 0.6083, 0.8303, 0.353], ["Ti", 0.7015, 0.8728, 0.472], ["Ca", 0.6569, 0.5834, 0.0739], ["Ti", 0.5304, 0.4325, 0.3621], ["O", 0.5513, 0.4206, 0.0074], ["Ca", 0.774, 0.5594, 0.3471], ["Ca", 0.2737, 0.282, 0.4976], ["O", 0.9494, 0.5805, 0.7514], ["Ca", 0.38, 0.0853, 0.02], ["Ca", 0.6406, 0.2524, 0.921], ["Ti", 0.2026, 0.8614, 0.9021], ["O", 0.3182, 0.9281, 0.5486], ["O", 0.7341, 0.6085, 0.8821], ["O", 0.9053, 0.7178, 0.3686], ["Ca", 0.2549, 0.5048, 0.3019], ["O", 0.9187, 0.1689, 0.0525], ["O", 0.587, 0.8659, 0.8209], ["O", 0.1427, 0.0056, 0.8271], ["O", 0.9216, 0.2188, 0.4331], ["Ca", 0.9173, 0.8725, 0.2402], ["Ca", 0.2826, 0.8362, 0.1702], ["O", 0.0425, 0.0183, 0.2699], ["Ti", 0.4323, 0.3441, 0.087], ["O", 0.1584, 0.8132, 0.3644], ["O", 0.0675, 0.7931, 0.8363], ["O", 0.9336, 0.9641, 0.9351], ["Ti", 0.9841, 0.5973, 0.1296], ["Ca", 0.8812, 0.3603, 0.0664], ["O", 0.0893, 0.2596, 0.887], ["Ca", 0.8563, 0.7752, 0.9262], ["Ca", 0.6078, 0.9431, 0.1881], ["Ca", 0.7808, 0.311, 0.5616], ["Ti", 0.9938, 0.3511, 0.3755], ["O", 0.3239, 0.8688, 0.8016], ["Ca", 0.4755, 0.6837, 0.3551], ["O", 0.5163, 0.642, 0.69], ["O", 0.422, 0.1712, 0.563], ["Ti", 0.6467, 0.6083, 0.6082], ["Ca", 0.1323, 0.5979, 0.8509], ["Ca", 0.2858, 0.0531, 0.6948], ["O", 0.3312, 0.9948, 0.2683], ["Ca", 0.047, 0.4778, 0.6024], ["O", 0.7938, 0.3799, 0.8975], ["O", 0.2352, 0.7192, 0.0003], ["O", 0.4677, 0.9076, 0.0574], ["O", 0.1907, 0.1361, 0.4142], ["O", 0.3331, 0.713, 0.5172], ["O", 0.3128, 0.5215, 0.9137], ["O", 0.6804, 0.7932, 0.0463], ["O", 0.5228, 0.2014, 0.0975], ["O", 0.9628, 0.7418, 0.0941], ["O", 0.7958, 0.9898, 0.1584], ["O", 0.0056, 0.3358, 0.2199], ["O", 0.1785, 0.2236, 0.6667], ["O", 0.0792, 0.8879, 0.6086], ["O", 0.8349, 0.9495, 0.4283], ["O", 0.7238, 0.488, 0.6709], ["Ca", 0.8756, 0.144, 0.2548], ["O", 0.3135, 0.4538, 0.1294], ["Ti", 0.055, 0.6871, 0.3769], ["Ti", 0.0353, 0.2219, 0.7425], ["Ti", 0.497, 0.2299, 0.687], ["O", 0.7059, 0.0789, 0.9254], ["O", 0.0396, 0.5084, 0.016], ["Ti", 0.8292, 0.0497, 0.0117], ["Ti", 0.0078, 0.9375, 0.7588], ["O", 0.9613, 0.0819, 0.698], ["O", 0.4253, 0.1484, 0.806], ["O", 0.4534, 0.3782, 0.711], ["O", 0.4859, 0.6611, 0.9855], ["O", 0.7346, 0.7363, 0.5601], ["O", 0.4638, 0.3289, 0.2582], ["O", 0.9446, 0.3255, 0.681], ["Ca", 0.2718, 0.3423, 0.809], ["Ca", 0.0082, 0.0515, 0.4878], ["O", 0.8966, 0.4533, 0.4441], ["O", 0.2071, 0.1714, 0.1447], ["Ti", 0.8136, 0.5042, 0.8051], ["O", 0.6418, 0.3336, 0.3956], ["Ca", 0.4484, 0.0332, 0.4316], ["O", 0.601, 0.0939, 0.3097], ["Ca", 0.3633, 0.5403, 0.6072], ["Ca", 0.4649, 0.8283, 0.6728], ["Ti", 0.5498, 0.8137, 0.9652], ["Ca", 0.0911, 0.0884, 0.9994], ["O", 0.8608, 0.8681, 0.7434], ["O", 0.6539, 0.2093, 0.6986], ["O", 0.2028, 0.4888, 0.7039], ["O", 0.2188, 0.9501, 0.0309], ["Ca", 0.9275, 0.7377, 0.6238], ["Ti", 0.3363, 0.6079, 0.0433], ["O", 0.5938, 0.5581, 0.4764], ["Ti", 0.2157, 0.8151, 0.5187], ["Ca", 0.1575, 0.344, 0.0684], ["O", 0.5856, 0.5452, 0.2597]]}, "run_times": ["r²SCAN and HSE06 on the channel's crystal in our DFT code (4 atoms): 11 s on 16 vCPUs (Intel Xeon).", "melt, quench and vibrations of the glass with PET-MAD, 6 runs (108 atoms): 1,828 to 1,943 s each on 4 vCPUs (AMD EPYC).", "r²SCAN relaxation of the glass in our DFT code, 6 runs (108 atoms): 170 to 753 s each on 16 vCPUs (AMD EPYC, Intel Xeon).", "levels of the glass in our DFT code, once with HSE06 and twice with dielectric-dependent PBE0, 6 runs (108 atoms): 351 to 775 s each on 16 vCPUs (AMD EPYC, Intel Xeon).", "melt and quench of the insulator on the channel with PET-MAD, 10 runs (290 atoms): 640 to 1,522 s each on 16 vCPUs (AMD EPYC, Intel Xeon).", "r²SCAN relaxation of the stack in our DFT code, 10 runs (380 atoms): 439 to 1,402 s each on 16 vCPUs (Intel Xeon)."]}